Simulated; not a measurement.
{"formula": "LaCu2", "space_group": "P6/mmm", "property": "relaxed structure and ground state", "method": {"name": "AM05", "program": "VASP 6.6.1", "in_general": "The crystal is relaxed with density functional theory in VASP, a plane-wave PAW code, using AM05, a GGA functional, with spin. DFT starts from a learned potential's guess (PET-MAD or PET-OMat) where that lies near the starting structure, and from the starting structure too where the guess goes far. A few collinear magnetic orders are tried wherever a moment survives, and the relaxation keeps the starting symmetry unless such an order lowers it. All this is at 0 K, for perfectly ordered crystals, without zero-point energy, spin–orbit coupling, a Hubbard U or long-range dispersion forces. VASP gives the energies, forces and stresses, and our own optimiser moves the atoms and the cell, with the stress corrected for the finite cutoff."}, "structure": {"cell": {"a": 4.278, "c": 3.767}, "sites": [["La", "1a", 0, 0, 0], ["Cu", "2d", "1/3", "2/3", 0.5]], "relaxed_in": "AM05", "starting_structure": "a measured one from the Crystallography Open Database", "before_relaxation": {"space_group": "P6/mmm", "cell": {"a": 4.345, "c": 3.819}, "sites": [["La", "1a", 0, 0, 0], ["Cu", "2d", "1/3", "2/3", 0.5]]}}, "values": {"volume_Å3_per_atom": 19.9, "density_g_per_cm3": 7.4, "formation_energy_eV_per_atom": -0.146, "band_gap_eV": 0.0, "magnetic_order": "none"}, "measured": ["Measured at an unlisted temperature: a = 4.345 Å and c = 3.819 Å (Cirafici and Palenzona, Journal of the Less-Common Metals 53, 199, 1977; COD 1524225). The relaxed volume is 4.4% smaller."], "notes_on_the_results": {"notes": ["Relaxed LaCu₂: space group P6/mmm, 3 atoms in the primitive cell, 19.90 Å³ per atom, 7.40 g/cm³", "Neighbours: La has 12 Cu at 3.11 Å and 2 La at 3.77 Å. Cu has 3 Cu at 2.47 Å and 6 La at 3.11 Å.", "Formation energy: −0.146 eV per atom, from double hcp La (space group P6_3/mmc) and fcc Cu (space group Fm-3m).", "Magnetism: no moments. No lower state came from starting with parallel spins.", "Band gap (AM05): none, so it is a metal. The density of states at the Fermi level, averaged over about 0.1 eV, is 0.61 per eV per atom."]}, "run_times": {"this_calculation": ["VASP, AM05 single point, 3 runs (3 atoms, light settings): from 15 s (576 k-points) to 23 s (576 k-points, spin-polarised) on 16 vCPUs (AMD EPYC), summing to 60 s.", "The learned potential PET-OMat, finite-difference Hessian to precondition DFT's relaxation, 2 runs (3 atoms): 11 s each on 4 vCPUs (AMD EPYC).", "VASP, AM05 relaxation, 2 runs (3 atoms, 3 steps): 41 s (392 k-points) and 1.9 min (2,058 k-points) on 16 vCPUs.", "VASP, AM05 single point with band energies (3 atoms, 891 k-points, bands at 152 k-points): 23 s on 16 vCPUs (Intel Xeon).", "Together these used 65 vCPU-minutes."]}}